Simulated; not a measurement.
{"formula": "BaPtH4", "space_group": "Immm", "property": "refractive index and optical absorption", "method": {"name": "r²SCAN with spin–orbit coupling, by independent particles, with the shift that would give HSE06's gap without the coupling, and without excitons, local fields or phonons", "program": "dft", "known_error": "In our tests it missed 15 measured gaps of compounds of Tl, Pb or Bi by 0.4 eV on average, mostly too low, and eight refractive indices were 4% too high."}, "notes": ["Each transition is smeared by 0.1 eV, which limits how well an onset is placed.", "The onsets share the error of HSE06's gap. In our tests on nine compounds of Pd, Pt or Ir without moments, none an oxide, fluoride or chloride, HSE06 missed the measured gap by 0.3 eV on average, either way.", "The remaining notes are on the crystal's structure and ground state.", "The gap in r²SCAN is typically 20 to 30% too narrow, by our tests.", "With spin–orbit coupling a gap in r²SCAN is usually too narrow, so it needn't be nearer the real one than the gap without."], "structure": {"cell": {"a": 4.562, "b": 5.042, "c": 7.422}, "sites": [["Ba", "2a", 0, 0, 0], ["Pt", "2c", 0.5, 0.5, 0], ["H", "8l", 0, 0.2337, 0.3462]], "relaxed_in": "r²SCAN", "starting_structure": "a calculated one from the Alexandria database"}, "values": {"refractive_index_at_long_wavelengths": 2.16, "electronic_permittivity": 4.65, "refractive_index_at_589_nm": 2.28, "refractive_index_at_589_nm_by_polarisation": {"along a": 2.38, "along b": 2.28, "along c": 2.17}, "birefringence_at_long_wavelengths": 0.108, "birefringence_at_589_nm": 0.207, "abbe_number": 11, "onset_of_direct_absorption_at_1_per_μm_eV": 2.93, "onset_above_band_gap_eV": 0.2, "onset_of_direct_absorption_at_10_per_μm_eV": 3.29, "direct_absorption_at_589_nm_per_μm": 0, "efficiency_of_an_ideal_solar_cell_0.5_μm_thick_by_direct_absorption_percent": 4.8}, "ground_state": {"method": "r²SCAN", "program": "dft", "energy_above_hull_meV_per_atom": 0, "magnetic_order": "none"}, "notes_on_the_results": {"notes": ["Every transition is moved up by 0.66 eV, which without the coupling would make the least direct gap 3.25 eV, as in HSE06. The coupling narrows r²SCAN's least direct gap by 0.31 eV, to 2.27 eV, which the shift makes 2.93 eV. It narrows r²SCAN's band gap by 0.18 eV, and the same change turns the 2.91 eV in HSE06 into 2.73 eV.", "Some polarisation reaches 1 per μm at 2.93 eV, and at 3.35 eV all of them do, a spread of 0.41 eV. By axis, it is first reached at 2.93 eV along a, 3.28 eV along b and 3.35 eV along c.", "Up to 10 eV, the mean ε₂, smoothed by 0.1 eV, has peaks of 5.4 at 5.0 eV and 4.0 at 9.1 eV.", "Sunlight (AM1.5G) offers 3.7 mA/cm² above the band gap of 2.73 eV, of which a film 500 nm thick on a mirror, with no reflection at its front, absorbs 2.2 by direct transitions. With only the radiative loss of a perfect absorber with that gap, a film's efficiency would be 4.8%.", "Without the coupling, by the same functional and shift, absorption would reach 1 per μm at 3.25 eV, which is 0.34 eV above its band gap of 2.91 eV; the spread between polarisations would be 0.54 eV; the index at 589 nm would be 2.25; the Abbe number would be 13.3; a film's efficiency would be 2.2%."]}, "run_times": {"this_property": ["r²SCAN single point (6 atoms, 5×5×5 k-mesh): 4 s on 4 vCPUs (AMD EPYC).", "HSE06 single point with band energies (6 atoms, 5×5×5 k-mesh, bands at 4 k-points): 7 s on 16 vCPUs (AMD EPYC).", "r²SCAN+SOC single point with band energies (6 atoms, 5×5×5 k-mesh, with a search for the band edges over many further k-points): 5 s on 16 vCPUs (AMD EPYC).", "r²SCAN+SOC single point with independent-particle optics (6 atoms, 6×6×6 k-mesh, 30×30×30 k-mesh for the optics, 90 bands): 4.9 min on 16 vCPUs (AMD EPYC).", "r²SCAN single point with independent-particle optics (6 atoms, 6×6×6 k-mesh, 30×30×30 k-mesh for the optics, 45 bands): 52 s on 16 vCPUs (AMD EPYC).", "r²SCAN single point with independent-particle optics (6 atoms, 192 k-points, 96-point k-mesh for the optics, 45 bands, k·p interpolation between the k-points): 22 s on 4 vCPUs (AMD EPYC).", "Together these used 97 vCPU-minutes."]}}